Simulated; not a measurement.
{"formula": "RuO2", "space_group": "P4_2/mnm", "property": "relaxed structure and ground state", "method": {"name": "r²SCAN+rVV10", "program": "dft", "in_general": "The crystal is relaxed with density functional theory in a plane-wave PAW code, using r²SCAN+rVV10, with spin. That is r²SCAN, a meta-GGA functional, with the nonlocal rVV10 term for dispersion forces. DFT starts from a learned potential's guess (PET-MAD or PET-OMat) where that lies near the starting structure, and from the starting structure too where the guess goes far. A few collinear magnetic orders are tried wherever a moment survives, and the relaxation keeps the starting symmetry unless such an order lowers it. All this is at 0 K, for perfectly ordered crystals, without zero-point energy, spin–orbit coupling or a Hubbard U.", "caveats": ["The ground state's runs didn't search the filling of the open d or f shell, so a state of lower energy, perhaps with a gap, may have been missed."]}, "structure": {"cell": {"a": 4.482, "c": 3.108}, "sites": [["Ru", "2a", 0, 0, 0], ["O", "4f", 0.3046, 0.3046, 0]], "relaxed_in": "r²SCAN+rVV10", "starting_structure": "a measured one from the Crystallography Open Database", "before_relaxation": {"space_group": "P4_2/mnm", "cell": {"a": 4.492, "c": 3.107}, "sites": [["Ru", "2a", 0, 0, 0], ["O", "4f", 0.3058, 0.3058, 0]]}}, "values": {"volume_Å3_per_atom": 10.41, "density_g_per_cm3": 7.08, "formation_energy_eV_per_atom": -1.236, "cohesive_energy_eV_per_atom": 5.37, "band_gap_eV": 0.0, "magnetic_order": "antiferromagnetic", "net_spin_moment_μB_per_formula_unit": 0.0, "largest_atomic_spin_moment_μB": 0.73}, "measured": ["Measured at an unlisted temperature: a = 4.492 Å and c = 3.107 Å (Baur and Khan, Acta Crystallographica B, 1971; COD 9007541). The relaxed volume is 0.4% smaller. In the measured cell, the relaxed fractional coordinates put every atom within 0.01 Å of its measured place."], "notes_on_the_results": {"notes": ["Relaxed RuO₂: space group P4_2/mnm, 6 atoms in the primitive cell, 10.41 Å³ per atom, 7.08 g/cm³", "Neighbours: Ru has 6 O (2 at 1.93 and 4 at 1.99 Å) [RuO₆ octahedron, angles 77 to 103°]. O has 3 Ru (1 at 1.93 and 2 at 1.99 Å). The shortest Ru–Ru distance is 3.11 Å.", "Formation energy: −1.236 eV per atom, from hcp Ru (space group P6_3/mmc) and O₂ molecules.", "Cohesive energy: 5.37 eV per atom, from free atoms. The elements' own are Ru 6.69, O 2.85. The calculated values leave out spin–orbit coupling.", "Magnetism: antiferromagnetic, with no net moment. Spins are parallel out to 3.11 Å, and opposed in all of the Ru–Ru pairs at 3.53 Å and in none at 4.48 Å. The spins form alternating (100) layers, 2.2 Å apart. The moments within atomic spheres, whose radii are about 0.4 of each atom's shortest bond and so grow with it, are Ru ±0.73 μB.", "This is the lowest state found from nine collinear starts. On the structure relaxed from parallel spins, rougher runs with fewer k-points give the states these energies in meV per Ru, by the share of Ru–Ru pairs that are opposed: this order (none at 3.10 Å, all at 3.52 Å and none at 4.47 Å), −27; all at 3.10 Å, half at 3.52 Å and half at 4.47 Å (0.5 μB on Ru), −4.5; all at 3.10 Å, half at 3.52 Å and none at 4.47 Å (0.4 μB on Ru), −2.9; all at 3.10 Å, half at 3.52 Å and all at 4.47 Å (0.5 μB on Ru), −1.4; no moments, 0. With each relaxed and with the full k-points, this state lies 26 meV per Ru below the state without moments.", "Band gap (r²SCAN+rVV10): none, so it is a metal. The density of states at the Fermi level, averaged over about 0.1 eV, is 0.38 per eV per atom."]}, "run_times": {"this_calculation": ["r²SCAN+rVV10 single point, 12 runs: from 4 s (6 atoms, 300 k-points, light settings) to 2.2 min (12 atoms, 160 k-points, spin-polarised, light settings) on 4 vCPUs, summing to 5.3 min.", "r²SCAN+rVV10 single point, 2 runs (spin-polarised): 13 s (12 atoms, 192 k-points, light settings) and 26 s (6 atoms, 1,408 k-points) on 16 vCPUs (AMD EPYC).", "r²SCAN+rVV10 relaxation, 2 runs (6 atoms, 588 k-points): 29 s (5 steps) and 29 s (6 steps) on 4 vCPUs (Intel Xeon).", "r²SCAN+rVV10 relaxation, 2 runs (6 atoms): 8 s (1,408 k-points, 3 steps) and 21 s (588 k-points, spin-polarised, 5 steps) on 16 vCPUs.", "r²SCAN+rVV10 single point with band energies (6 atoms, 1,408 k-points, bands at 527 k-points, spin-polarised): 36 s on 16 vCPUs (AMD EPYC).", "Together these used 53 vCPU-minutes."]}}